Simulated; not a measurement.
{"formula": "Pb4FeSb6S14", "space_group": "P2_1/c", "property": "permittivity and refractive index", "units": {}, "notes": ["The starting structure is a measured one from the Crystallography Open Database, with 50 atoms in the primitive cell.", "The ground states with a U are in PBE+U (U = 3.5 eV on Fe).", "Each ground state has the lowest of a few collinear magnetic orders, which needn't be the real crystal's.", "A method without structure_from relaxed the crystal itself. Its time sums all of its runs on this crystal, with any search of magnetic orders. A method with structure_from starts from that ground state, whose runs its time leaves out, and so does one with relaxed_again_from, which then relaxes the crystal by its own method. Runs on elements and free atoms, which many crystals share, are mostly left out too. Machines differ, so like runs' times can differ severalfold. K-points are counted before symmetry."], "calculated": {"the local density approximation": [{"method": "LDA", "program": "dft", "structure_from": "LDA", "calculation": "the dielectric response", "qualified_as": {"refractive index": "of the electrons alone, at long wavelengths", "birefringence": "of the electrons alone, at long wavelengths; in size"}, "caution": "Some of these results are doubtful; see the notes after them.", "values": {"electronic permittivity": 22.0, "refractive index": 4.69, "birefringence": 0.944}, "details": {"electronic permittivity": "a mean over directions, with 24.6 along a, 16.4 along b and 25 along c of the calculated Pbam cell", "refractive index": "a mean over directions, with 4.96 along a, 4.05 along b and 5 along c of the calculated Pbam cell"}, "vCPU_hours": 169, "longest_run": "LDA DFPT Γ-point phonons, permittivity and Born charges with their ground state (50 atoms, 40 k-points, 160-point k-mesh for the field's response in a reduced basis): 2.9 h on 32 vCPUs (AMD EPYC)", "notes_on_the_results": {"notes": ["Its relaxed structure has space group Pbam.", "In LDA, whose gaps are usually too narrow, the least direct gap is only 0.31 eV, and spin–orbit coupling is left out, so the index and the figures that follow from it may be far off.", "The static permittivity is too unsure to count as a result. It rests on a soft polar vibration, at about 34 cm⁻¹, which may need a finer k-mesh than this calculation has."]}}], "GGAs": [{"method": "BLYP", "program": "dft", "structure_from": "BLYP", "calculation": "the dielectric response", "magnetic_order_of_its_ground_state": "antiferromagnetic, undecided", "qualified_as": {"refractive index": "of the electrons alone, at long wavelengths", "birefringence": "of the electrons alone, at long wavelengths; in size"}, "caution": "Some of these results are doubtful; see the notes after them.", "values": {"electronic permittivity": 9.69, "refractive index": 3.11, "birefringence": 0.519}, "details": {"electronic permittivity": "a mean over directions, with 11.4 along a, 8.16 across it in the plane of a and b, and 9.52 normal to that of the calculated P2_1/c cell", "refractive index": "a mean over directions, with 3.37 along a, 2.86 across it in the plane of a and b, and 3.09 normal to that of the calculated P2_1/c cell"}, "vCPU_hours": 265, "longest_run": "BLYP DFPT Γ-point phonons, permittivity and Born charges with their ground state (50 atoms, 28 k-points, spin-polarised): 8.3 h on 32 vCPUs (AMD EPYC)", "notes_on_the_results": {"notes": ["Its relaxation moved far from the starting structure, so its bonding may differ from the real crystal's.", "In BLYP, whose gaps are usually too narrow, the least direct gap is only 0.39 eV, and spin–orbit coupling is left out, so the index and the figures that follow from it may be far off.", "The static permittivity is too unsure to count as a result.", "A vibration at Γ is imaginary, at 74i cm⁻¹, so in BLYP the crystal would distort, unless zero-point motion or heat holds it.", "Other imaginary ones lie at 72i cm⁻¹."]}}, {"method": "PBEsol", "program": "dft", "structure_from": "PBEsol", "calculation": "the dielectric response", "qualified_as": {"refractive index": "of the electrons alone, at long wavelengths", "birefringence": "of the electrons alone, at long wavelengths; in size"}, "caution": "Some of these results are doubtful; see the notes after them.", "values": {"electronic permittivity": 20.4, "refractive index": 4.52, "birefringence": 0.917}, "details": {"electronic permittivity": "a mean over directions, with 22.8 along a, 15.2 along b and 23.2 along c of the calculated Pbam cell", "refractive index": "a mean over directions, with 4.78 along a, 3.9 along b and 4.82 along c of the calculated Pbam cell"}, "vCPU_hours": 92, "longest_run": "PBEsol DFPT Γ-point phonons, permittivity and Born charges with their ground state (50 atoms, 40 k-points, 160-point k-mesh for the field's response in a reduced basis): 2.7 h on 32 vCPUs (AMD EPYC)", "notes_on_the_results": {"notes": ["Its relaxed structure has space group Pbam.", "In PBEsol, whose gaps are usually too narrow, the least direct gap is only 0.31 eV, and spin–orbit coupling is left out, so the index and the figures that follow from it may be far off.", "The static permittivity is too unsure to count as a result. It rests on a soft polar vibration, at about 32 cm⁻¹, which may need a finer k-mesh than this calculation has."]}}], "meta-GGAs": [{"method": "r²SCAN+D3, with PBEsol+U's ε∞", "program": "dft", "structure_from": "r²SCAN+D3", "calculation": "the dielectric response", "magnetic_order_of_its_ground_state": "antiferromagnetic, undecided", "caution": "Some of these results are doubtful; see the notes after them.", "values": {"static permittivity": 45.8}, "details": {"static permittivity": "a mean over directions, with 51.6 along a, 39.8 across it in the plane of a and b, and 46.1 normal to that of the calculated P2_1/c cell"}, "vCPU_hours": 3024, "longest_run": "HSE06 DFPT permittivity and Born charges with their ground state, unfinished (50 atoms, 8 k-points, spin-polarised): 20 h on 32 vCPUs (Intel Xeon)", "time_is_shared_with": ["PBEsol+U"], "notes_on_the_results": {"notes": ["D3's coefficients change steeply with this crystal's size, which may have given it a false cell, energy, modulus or magnetic order."]}}, {"method": "r²SCAN+D4, with PBEsol+U's ε∞", "program": "dft", "structure_from": "r²SCAN+D4", "calculation": "the dielectric response", "magnetic_order_of_its_ground_state": "antiferromagnetic, undecided", "values": {"static permittivity": 46.4}, "details": {"static permittivity": "a mean over directions, with 52.6 along a, 40.9 across it in the plane of a and b, and 45.8 normal to that of the calculated P2_1/c cell"}, "vCPU_hours": 3162, "longest_run": "PBEsol+U DFPT Γ-point phonons, permittivity and Born charges with their ground state, unfinished (50 atoms, 20 k-points, spin-polarised): 20 h on 32 vCPUs (Intel Xeon)", "time_is_shared_with": ["PBEsol+U"]}, {"method": "r²SCAN+rVV10, with PBEsol+U's ε∞", "program": "dft", "structure_from": "r²SCAN+rVV10", "calculation": "the dielectric response", "magnetic_order_of_its_ground_state": "antiferromagnetic, undecided", "values": {"static permittivity": 45.6}, "details": {"static permittivity": "a mean over directions, with 51.4 along a, 39.2 across it in the plane of a and b, and 46.1 normal to that of the calculated P2_1/c cell"}, "vCPU_hours": 3479, "longest_run": "HSE06 DFPT permittivity and Born charges with their ground state (50 atoms, 8 k-points, spin-polarised): 18 h on 32 vCPUs (AMD EPYC)", "time_is_shared_with": ["PBEsol+U"]}], "functionals with a Hubbard U": [{"method": "PBE+U", "program": "dft", "structure_from": "PBE+U", "calculation": "the dielectric response", "magnetic_order_of_its_ground_state": "ferromagnetic, undecided", "qualified_as": {"refractive index": "of the electrons alone, at long wavelengths", "birefringence": "of the electrons alone, at long wavelengths; in size"}, "caution": "Some of these results are doubtful; see the notes after them.", "values": {"electronic permittivity": 11.5, "refractive index": 3.4, "birefringence": 0.512}, "details": {"electronic permittivity": "a mean over directions, with 13.4 along a, 9.95 across it in the plane of a and b, and 11.2 normal to that of the calculated P2_1/c cell", "refractive index": "a mean over directions, with 3.67 along a, 3.15 across it in the plane of a and b, and 3.35 normal to that of the calculated P2_1/c cell"}, "vCPU_hours": 115, "longest_run": "PBE+U DFPT Γ-point phonons, permittivity and Born charges with their ground state (50 atoms, 20 k-points, spin-polarised): 3.6 h on 32 vCPUs (AMD EPYC)", "notes_on_the_results": {"notes": ["Its relaxation moved far from the starting structure, so its bonding may differ from the real crystal's.", "In PBE+U, whose gaps are usually too narrow, the least direct gap is only 1.29 eV, and spin–orbit coupling is left out, so the index and the figures that follow from it may be far off.", "The static permittivity is too unsure to count as a result. A polar vibration, at 15 cm⁻¹, is too near zero to tell whether the crystal would distort, since for such a vibration a real frequency under 27 cm⁻¹ can't be told from an imaginary one."]}}, {"method": "PBEsol+U", "program": "dft", "structure_from": "r²SCAN", "calculation": "the dielectric response", "magnetic_order_of_its_ground_state": "antiferromagnetic, undecided", "qualified_as": {"electronic permittivity": "on the structure from r²SCAN", "refractive index": "on the structure from r²SCAN, of the electrons alone, at long wavelengths", "birefringence": "on the structure from r²SCAN, of the electrons alone, at long wavelengths; in size"}, "caution": "Some of these results are doubtful; see the notes after them.", "values": {"electronic permittivity": 11.9, "refractive index": 3.45, "birefringence": 0.452}, "details": {"electronic permittivity": "a mean over directions, with 13.5 along a, 10.4 across it in the plane of a and b, and 11.8 normal to that of the calculated P2_1/c cell", "refractive index": "a mean over directions, with 3.67 along a, 3.22 across it in the plane of a and b, and 3.44 normal to that of the calculated P2_1/c cell"}, "vCPU_hours": 3320, "longest_run": "HSE06 DFPT permittivity and Born charges with their ground state (50 atoms, 8 k-points, spin-polarised): 18 h on 32 vCPUs (AMD EPYC)", "notes_on_the_results": {"notes": ["The static permittivity is too unsure to count as a result. A polar vibration, at 27 cm⁻¹, is too near zero to tell whether the crystal would distort, since for such a vibration a real frequency under 29 cm⁻¹ can't be told from an imaginary one."]}}, {"method": "PBEsol+U", "program": "dft", "structure_from": "r²SCAN+rVV10", "calculation": "the dielectric response", "magnetic_order_of_its_ground_state": "antiferromagnetic, undecided", "qualified_as": {"electronic permittivity": "on the structure from r²SCAN+rVV10", "refractive index": "on the structure from r²SCAN+rVV10, of the electrons alone, at long wavelengths", "birefringence": "on the structure from r²SCAN+rVV10, of the electrons alone, at long wavelengths; in size"}, "values": {"electronic permittivity": 12.8, "refractive index": 3.58, "birefringence": 0.446}, "details": {"electronic permittivity": "a mean over directions, with 14.4 along a, 11.2 across it in the plane of a and b, and 12.8 normal to that of the calculated P2_1/c cell", "refractive index": "a mean over directions, with 3.79 along a, 3.34 across it in the plane of a and b, and 3.58 normal to that of the calculated P2_1/c cell"}, "vCPU_hours": 3479, "longest_run": "HSE06 DFPT permittivity and Born charges with their ground state (50 atoms, 8 k-points, spin-polarised): 18 h on 32 vCPUs (AMD EPYC)", "time_is_shared_with": ["r²SCAN+rVV10, with PBEsol+U's ε∞"]}, {"method": "PBEsol+U", "program": "dft", "structure_from": "r²SCAN+D3", "calculation": "the dielectric response", "magnetic_order_of_its_ground_state": "antiferromagnetic, undecided", "qualified_as": {"electronic permittivity": "on the structure from r²SCAN+D3", "refractive index": "on the structure from r²SCAN+D3, of the electrons alone, at long wavelengths", "birefringence": "on the structure from r²SCAN+D3, of the electrons alone, at long wavelengths; in size"}, "caution": "Some of these results are doubtful; see the notes after them.", "values": {"electronic permittivity": 12.8, "refractive index": 3.57, "birefringence": 0.443}, "details": {"electronic permittivity": "a mean over directions, with 14.3 along a, 11.2 across it in the plane of a and b, and 12.8 normal to that of the calculated P2_1/c cell", "refractive index": "a mean over directions, with 3.79 along a, 3.34 across it in the plane of a and b, and 3.58 normal to that of the calculated P2_1/c cell"}, "vCPU_hours": 3024, "longest_run": "HSE06 DFPT permittivity and Born charges with their ground state, unfinished (50 atoms, 8 k-points, spin-polarised): 20 h on 32 vCPUs (Intel Xeon)", "time_is_shared_with": ["r²SCAN+D3, with PBEsol+U's ε∞"], "notes_on_the_results": {"notes": ["D3's coefficients change steeply with this crystal's size, which may have given it a false cell, energy, modulus or magnetic order."]}}, {"method": "PBEsol+U", "program": "dft", "structure_from": "r²SCAN+D4", "calculation": "the dielectric response", "magnetic_order_of_its_ground_state": "antiferromagnetic, undecided", "qualified_as": {"electronic permittivity": "on the structure from r²SCAN+D4", "refractive index": "on the structure from r²SCAN+D4, of the electrons alone, at long wavelengths", "birefringence": "on the structure from r²SCAN+D4, of the electrons alone, at long wavelengths; in size"}, "values": {"electronic permittivity": 12.5, "refractive index": 3.54, "birefringence": 0.44}, "details": {"electronic permittivity": "a mean over directions, with 14.1 along a, 11 across it in the plane of a and b, and 12.5 normal to that of the calculated P2_1/c cell", "refractive index": "a mean over directions, with 3.75 along a, 3.31 across it in the plane of a and b, and 3.54 normal to that of the calculated P2_1/c cell"}, "vCPU_hours": 3162, "longest_run": "PBEsol+U DFPT Γ-point phonons, permittivity and Born charges with their ground state, unfinished (50 atoms, 20 k-points, spin-polarised): 20 h on 32 vCPUs (Intel Xeon)", "time_is_shared_with": ["r²SCAN+D4, with PBEsol+U's ε∞"]}]}, "without_a_value": [{"methods": ["the dielectric response, on HSE06"], "why": "It gave no result. It was stopped before it finished. "}, {"methods": ["the dielectric response, on HSE06+D3"], "why": "It gave no result. It was stopped before it finished. "}, {"methods": ["the dielectric response, on HSEsol"], "why": "It gave no result. It was stopped before it finished. "}, {"methods": ["the dielectric response, on PBE0"], "why": "It ran, and gave no value of this that we count. Its report says: This tool's values are printed only as calculated, and are too unsure to count as results. The response to a field didn't converge with the k-points of our usual mesh, and a run on a finer one gave no result. "}, {"methods": ["the dielectric response, on B3LYP"], "why": "It ran, and gave no value of this that we count. Its report says: This tool's values are printed only as calculated, and are too unsure to count as results. The response to a field didn't converge with the k-points of our usual mesh, and a run on a finer one gave no result. "}, {"methods": ["the dielectric response, on r²SCANh"], "why": "It ran, and gave no value of this that we count. Its report says: A magnet's response isn't set up here in r²SCANh."}, {"methods": ["the dielectric response, on r²SCAN0"], "why": "It ran, and gave no value of this that we count. Its report says: A magnet's response isn't set up here in r²SCAN0. "}, {"methods": ["the dielectric response, on RPBE", "the dielectric response, on revPBE"], "why": "It ran, and gave no value of this that we count. Its report says: Permittivity: no result. This cell's response would need more memory than we allow."}, {"methods": ["the dielectric response, on revPBE+D3", "the dielectric response, on PBE", "the dielectric response, on PBE+D3"], "why": "Our set-up doesn't run it: With 100 atoms in its magnetic order, and for its electrons, symmetry, gap and moments, the cell is over our size limit for a permittivity."}]}